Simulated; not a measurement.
{"series": "CHC* → C2* + H* on NbSi₂(10-12)", "what_changes": "the layer that covers the face", "about": "These values are gathered from the members' own records, and the series may have further members that aren't given here. A pair of members is compared in the methods that have both. The methods disagree on it if two put it in opposite orders, each by more than any stated margin, and it's otherwise too close to tell if one is within that margin. Signs are counted likewise. A percentage is null where the mean size is within the margin. Agreement between methods doesn't show that they're right.", "quantities": [{"quantity": "the top above the reactants, in eV", "methods_and_checks": ["Plane-wave PAW DFT. rev-vdW-DF2 made the structures and vibrations, from starts that learned potentials proposed, and r²SCAN+rVV10, optB88-vdW and RPBE are single points on those structures. optB88-vdW is close kin to rev-vdW-DF2, so their agreement shows little. RPBE has no dispersion, so it binds large fragments too weakly, to the slab and to each other. A star marks what is adsorbed. Energies are electronic, with no zero-point energy unless they say so. PET-MAD ran with D3 dispersion. A covered cell keeps its whole layer, and no barrier to getting through that is counted. Against 15 barriers of small molecules on Ru, Rh, Ir and NiAl, derived from measurements (three are those of functionals that match molecular beams, one of them RPBE), the mean absolute error was 0.41 eV (46% of the mean size) in rev-vdW-DF2, 0.50 (55%) in r²SCAN+rVV10, 0.35 (39%) in optB88-vdW and 0.16 (18%) in RPBE. On average rev-vdW-DF2 put the 7 from the gas 0.56 eV (77%) too low, the 5 splittings on the surface 0.29 eV (31%) too low and the 3 recombinations 0.28 eV (22%) too high. In rev-vdW-DF2, 29 differences between them of over 0.2 eV (0.87 on average) were 58% off, and 86% had the right sign. So rev-vdW-DF2 missed our pass mark (0.2 eV and 25%, with differences under 50% off and 85% right in sign). RPBE met it. Trends between faces are barely tested. No measured case had a halogen, a precursor or a large ligand, or was on Mo or a silicide. That check is of clean faces. Among spectators only two values were checked, water's binding among O on Ru and CO's barrier to burning among O on Rh (with 0.44 of a layer, against the measured 0.5), and the mean absolute error was 0.18 eV (20% of the mean size) in rev-vdW-DF2, 0.33 (37%) in r²SCAN+rVV10, 0.18 (21%) in optB88-vdW and 0.27 (30%) in RPBE. These are too few for a pass."], "members": [{"member": "none", "rev-vdW-DF2": 1.63, "r²SCAN+rVV10": 1.78, "optB88-vdW": 1.67, "RPBE": 1.72}, {"member": "Si*, 18 in the cell, or 11.7 a nm²", "note": "Its own record lists doubts. ", "rev-vdW-DF2": 1.96, "r²SCAN+rVV10": 2.02, "optB88-vdW": 2.06, "RPBE": 1.88}], "agreement": {"margin": 0.05, "all methods but RPBE": {"on_each_member's_sign": {"agree": 2, "disagree": 0}, "on_each_pair's_order": {"agree": 1, "disagree": 0}}, "all methods": {"on_each_member's_sign": {"agree": 2, "disagree": 0}, "on_each_pair's_order": {"agree": 1, "disagree": 0}}, "r²SCAN+rVV10 against rev-vdW-DF2": {"on_each_member's_sign": {"agree": 2, "disagree": 0}, "on_each_pair's_order": {"agree": 1, "disagree": 0}, "mean_difference": 0.105, "mean_absolute_difference_as_percent_of_the_mean_size": 5.8, "mean_absolute_difference_in_changes_between_members_as_percent_of_their_mean_size": 27.3}, "optB88-vdW against rev-vdW-DF2": {"on_each_member's_sign": {"agree": 2, "disagree": 0}, "on_each_pair's_order": {"agree": 1, "disagree": 0}, "mean_difference": 0.07, "mean_absolute_difference_as_percent_of_the_mean_size": 3.9, "mean_absolute_difference_in_changes_between_members_as_percent_of_their_mean_size": 18.2}, "RPBE against rev-vdW-DF2": {"on_each_member's_sign": {"agree": 2, "disagree": 0}, "on_each_pair's_order": {"agree": 1, "disagree": 0}, "mean_difference": 0.005, "mean_absolute_difference_as_percent_of_the_mean_size": 4.7, "mean_absolute_difference_in_changes_between_members_as_percent_of_their_mean_size": 51.5}}}]}